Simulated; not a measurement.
{"formula": "LiDyS2", "space_group": "R-3m", "property": "infrared spectrum", "method": {"name": "r²SCAN, from the harmonic vibrations at Γ and the Born charges", "program": "our DFT code", "known_error": "In our tests of r²SCAN on 200 measured infrared and Raman lines of 41 crystals, half of the frequencies were within 1.6% and nine in ten within 7%, soft ones worst, but no intensity was compared with a measurement; none of those tests used our PAW files with 4f in the core."}, "notes": ["By symmetry, the optical modes are A1g + Eg, seen in Raman spectra alone; and 2A2u + 2Eu, seen in infrared spectra alone.", "Only a few kinds of bond are examined in naming a mode's motion, so it may also stretch others.", "The lines are at their harmonic, transverse frequencies. Stability away from Γ wasn't calculated. Intensities are areas, averaged over directions and for a mole of the formula as it's written. A relative one has the largest as 100, and is null where symmetry forbids the line. Brackets give the direction of the field that is absorbed. Only the main shares of the kinetic energy are given.", "The remaining notes are on the crystal's structure and ground state.", "Dy is calculated as trivalent, with its 4f electrons held in the core, so their moment and levels are left out. Its PAW file is pslibrary's, regenerated with an added f projector that was set by agreement with VASP.", "The gap in r²SCAN is usually too narrow, but the 4f levels that are left out, above all Pr's and Tb's, can really lie inside a wide gap, and make the real one narrower still."], "caution": "The crystal's structure or ground state is in some doubt; see the notes after the results.", "values": {"infrared_active_lines": 4, "strongest_line_cm-1": 181, "its_intensity_km_per_mol": 1492, "total_intensity_km_per_mol": 2196, "highest_polar_longitudinal_frequency_cm-1": 359, "lines": [{"frequency_cm-1": 138, "symmetry": "Eu (⊥ c)", "relative_intensity": 2, "raman_active": false, "kinetic_energy": "Li 82%"}, {"frequency_cm-1": 181, "symmetry": "Eu (⊥ c)", "relative_intensity": 100, "raman_active": false, "kinetic_energy": "S 66%, Dy 19%, Li 15%", "motion": "stretches Dy–S"}, {"frequency_cm-1": 191, "symmetry": "A2u (∥ c)", "relative_intensity": 42, "raman_active": false, "kinetic_energy": "S 54%, Li 34%"}, {"frequency_cm-1": 220, "symmetry": "Eg", "relative_intensity": null, "raman_active": true, "kinetic_energy": "S 100%", "motion": "stretches Dy–S"}, {"frequency_cm-1": 288, "symmetry": "A1g", "relative_intensity": null, "raman_active": true, "kinetic_energy": "S 100%"}, {"frequency_cm-1": 289, "symmetry": "A2u (∥ c)", "relative_intensity": 3, "raman_active": false, "kinetic_energy": "Li 63%, Dy 19%, S 18%"}]}, "structure": {"cell": {"a": 3.903, "c": 18.51}, "sites": [["Li", "3a", 0, 0, 0], ["Dy", "3b", 0, 0, 0.5], ["S", "6c", 0, 0, 0.2498]], "relaxed_in": "r²SCAN", "starting_structure": "a calculated one from the Materials Project"}, "ground_state": {"method": "r²SCAN", "program": "our DFT code", "energy_above_hull_meV_per_atom": 0, "magnetic_order_without_4f_moments": "none"}, "notes_on_the_results": {"notes": ["The Born charges, as means over directions and each element's atoms, are 1.36 for Li, 3.61 for Dy and −2.49 for S. A line's dipole needn't follow from the mean Born charges, since their principal values run from 2.39 to 4.21 for Dy.", "The remaining notes are on the crystal's structure and ground state.", "Only estimates put some other structures of this formula higher, so one may still be lower. They rest partly on a stored DFT result in VASP's r²SCAN, shifted by a fit to the scale of our DFT code's r²SCAN, and partly on a structure that a learned potential relaxed, and DFT didn't."]}, "run_times": {"this_property": ["Our DFT code, r²SCAN DFPT Γ-point phonons, permittivity and Born charges with their ground state (4 atoms, 108 k-points, 864-point k-mesh for the field's response in a reduced basis, 1,176-point k-mesh for the sum of the electric susceptibility): 2.1 min on 4 vCPUs (AMD EPYC)."]}}